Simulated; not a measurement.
{"formula": "Ni3Co3S8", "space_group": "R-3m", "property": "electric field gradients and quadrupole couplings", "method": {"name": "r²SCAN", "program": "our DFT code", "known_error": "In our tests on 74 crystals, 83 quadrupole couplings of various elements lay typically 10% from the measured ones, and within 25% four times in five, though small ones can be far off."}, "notes": ["The gradients are for atoms at rest. Vzz is the tensor's principal value of largest size. A coupling is the size of eQVzz/h, for the isotope's tabulated quadrupole moment Q (Stone, IAEA, INDC(NDS)-0833, 2021). A site's number counts its element's sites in the structure's order."], "caution": "Some of these results are doubtful; see the notes after them.", "structure": {"cell": {"a": 6.574, "c": 16.224}, "sites": [["Ni", "3a", 0, 0, 0], ["Ni", "6c", 0, 0, 0.3746], ["Co", "9d", 0.5, 0, 0.5], ["S", "6c", 0, 0, 0.2406], ["S", "18h", 0.1557, 0.8443, 0.0875]], "relaxed_in": "r²SCAN", "starting_structure": "a calculated one from the Alexandria database"}, "values": {"sites": {"Ni1": {"Vzz_1e21_V_per_m2": -2.4, "asymmetry": 0.0, "isotope": "61Ni", "quadrupole_coupling_size_MHz": 9.39, "highest_NQR_line_MHz": 4.7}, "Ni2": {"Vzz_1e21_V_per_m2": 1.12, "asymmetry": 0.0, "isotope": "61Ni", "quadrupole_coupling_size_MHz": 4.39, "highest_NQR_line_MHz": 2.19}, "Co": {"Vzz_1e21_V_per_m2": -3.2, "asymmetry": 0.16, "Vzz_axis": "at 49° to its shortest bond (to S)", "isotope": "59Co", "quadrupole_coupling_size_MHz": 32.5, "highest_NQR_line_MHz": 6.95}, "S1": {"Vzz_1e21_V_per_m2": 0.62, "asymmetry": 0.0, "isotope": "33S", "quadrupole_coupling_size_MHz": 1.05, "highest_NQR_line_MHz": 0.523}, "S2": {"Vzz_1e21_V_per_m2": 2.77, "asymmetry": 0.14, "isotope": "33S", "quadrupole_coupling_size_MHz": 4.64, "highest_NQR_line_MHz": 2.33}}}, "ground_state": {"method": "r²SCAN", "program": "our DFT code", "energy_above_hull_meV_per_atom": 0, "magnetic_order": "none"}, "notes_on_the_results": {"notes": ["By Löwdin's projections, Co's d orbitals hold 7.78 electrons, and dxy + dx²−y² − (dxz + dyz)/2 − dz² is −0.10, with z along the axis of Vzz. These counts move charge from anions to cations, so they compare only between sites with like neighbours, and to about 0.03 electron. A positive imbalance makes Vzz more positive, but uneven p orbitals, which aren't counted, often outweigh it.", "The gradient at Ni1 and Ni2 is less sure than the known error says. In our repeats of gradients over 0.3 × 10²¹ V/m² that passed our other checks, our DFT code's and VASP's sizes differed by over a quarter at 17 of 48 sites of Ni and 12 of 44 of Ir, against 4% of all others.", "At Ni1, Ni2, S1 and S2, a coarser mesh of k-points may change the gradient by up to a quarter, or by 0.04 × 10²¹ V/m² where it is small.", "The remaining notes are on the crystal's structure and ground state.", "Learned potentials relaxed some other structures of this formula and put them higher, and DFT didn't calculate them, so one may still be lower."]}, "run_times": {"this_property": ["Our DFT code, r²SCAN single point with electric field gradients (14 atoms, 1,024 k-points): 14 s on 16 vCPUs (AMD EPYC).", "Our DFT code, r²SCAN single point with electric field gradients (14 atoms, 432 k-points): 16 s on 4 vCPUs (AMD EPYC).", "Our DFT code, r²SCAN single point (14 atoms, 432 k-points): 30 s on 4 vCPUs (AMD EPYC).", "Together these used 6.8 vCPU-minutes."]}}